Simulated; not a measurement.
{"material": "amorphous SiO₂/largely crystalline HfO₂ with an oxide layer of Cs", "family": "dipole layers between amorphous silica and largely crystalline hafnia", "design": {"dopant": "Cs", "codopant": null, "share": 50}, "added_cations_1e14_per_cm2": {"Cs": 7.26}, "method": "Learned potentials made this structure. NEP89 quenched the two films, and PET-MAD relaxed them, and then, with every mass set to 25 u, melted the middle of the stack at 5000 K, held it at 3200 K for 4.5 ps, cooled it to 1400 K in 9 ps and then to 100 K, and relaxed it. r²SCAN at 500 eV (PAW, Γ point, dipole correction) then relaxed it for up to 12 steps, towards 0.12 eV/Å. Atoms tagged 0 stayed where the potentials put them, and those tagged 2 moved as one body. The undoped stacks' and crystalline oxides' values were calculated beforehand in the DFT code, with the same PAW files. A threshold shift is the vacuum step of a blank, which is the same stack with a layer of HfO₂, less this stack's.", "check_against_measurements": "This method missed its check: for six elements, differences between mean shifts were 0.32 V off, where 0.25 was allowed and predicting no change gives 0.44. That supports a large change's direction, and not its size. The other quantities are unchecked. No measured shift was compared for Cs.", "limits": "There is no silicon channel, gate metal or fixed charge, and the layer was put at the interface by hand. The potentials have no explicit long-range electrostatics. PET-MAD's energies favour large dipoles more than r²SCAN's do, so it probably exaggerates differences between layers. The slab's free faces can set its gap. The melt's height is fixed by an assumed volume for each oxide, which the added thickness mostly repeats.", "note": "This is one small glass. Its step scatters from glass to glass by 0.6 to 1.2 V, depending on the layer, so only the mean of many is a prediction. A state's shares are as the DFT code divides it among the atoms, and another division would give other shares.", "zero_of_the_shifts": "The blank only adds HfO₂ to HfO₂, which should shift nothing, yet its vacuum step lies 0.26 ± 0.05 V from that of the stack with no layer, for an unknown cause. So the zero of these shifts is unsure by about that much, and those from the blank were mostly more negative than the measured ones.", "threshold_shift_of_all_cells_V": {"mean": -2.41, "standard_error": 0.131, "cells": 118, "mean_from_the_stack_with_no_layer": -2.133}, "r2SCAN": {"vacuum_step_hafnia_less_silica_eV": 0.396, "slab_gap_eV": 3.346, "highest_filled_state_shares": {"Si": 0.0, "O": 0.94, "Hf": 0.05, "Cs": 0.0}, "lowest_empty_state_shares": {"Si": 0.07, "O": 0.51, "Hf": 0.04, "Cs": 0.38}, "threshold_shift_V": -2.09, "largest_force_left_eV_per_angstrom": 1.195, "dopants": {"Cs": {"effective_coordination_number": 4.38, "oxygen_bond_angstrom": 2.968, "share_of_its_oxygens_on_Si": 0.69, "share_of_its_oxygens_on_Hf": 0.41}}, "Si_O_Si_bridges": 44, "oxygens_on_one_Si": 8, "O_O_bonds": 0}, "structure_from_the_learned_potentials": {"cell_angstrom": [10.5, 10.5, 31.0], "elements": "Si O O O O O Si O O O O O Si Si O Si O O O Si O O O Si O Si Si Si O O Si Si O Si Si Si O O O Si Si O Si O O Si O O O O O Si O Si O O O O Si O Si O Si O O O O O O O O O O O O O O O Hf Hf O O O O O Hf Hf Hf Hf O O O O O O O Hf O Hf Hf O Hf O Hf Hf O O O O O Hf O O O O O O Hf O O O Hf O O Hf Hf O Hf O O Hf O Hf Hf O Hf O O O O O O Hf Hf Cs Cs O Cs Cs Cs Cs O Cs Cs O O", "tags": "110111110011111110000100100001110110001000001000001010101010001011100111111222121221212111212211212222212221112112122112121111122212212211122211111111111111", "positions_angstrom": [[9.844, 2.805, 11.863], [2.101, 6.173, 13.664], [5.498, 1.942, 8.048], [5.61, 8.37, 12.179], [8.323, 2.308, 12.366], [3.701, 7.765, 10.252], [2.563, 6.731, 9.73], [2.715, 7.19, 16.14], [8.62, 5.064, 6.948], [3.021, 6.167, 8.254], [5.904, 3.176, 13.27], [7.03, 4.248, 11.135], [4.947, 8.636, 10.734], [6.87, 2.898, 11.984], [9.622, 4.348, 11.34], [6.401, 7.42, 16.239], [8.218, 6.572, 11.906], [2.45, 4.68, 6.045], [6.457, 4.384, 8.277], [3.416, 8.642, 6.509], [3.221, 0.674, 7.688], [8.348, 5.796, 9.427], [1.993, 8.897, 7.305], [6.089, 3.212, 7.226], [7.947, 7.61, 16.513], [8.752, 9.887, 7.57], [2.376, 6.126, 6.739], [6.188, 8.374, 8.06], [5.011, 3.895, 6.222], [3.711, 1.884, 10.16], [3.077, 5.475, 12.532], [4.629, 1.158, 11.271], [9.232, 0.253, 6.27], [8.307, 5.31, 10.986], [2.289, 7.569, 14.616], [0.744, 7.982, 7.832], [3.233, 3.182, 8.04], [9.786, 8.64, 7.742], [1.163, 7.543, 9.389], [7.53, 5.58, 8.064], [8.826, 3.444, 6.849], [0.48, 1.343, 7.888], [0.002, 1.269, 6.328], [3.533, 9.895, 5.479], [2.476, 5.706, 11.008], [3.462, 3.5, 6.441], [7.404, 2.807, 6.378], [4.726, 8.61, 7.442], [8.807, 0.345, 8.889], [3.287, 2.171, 5.534], [4.543, 6.138, 12.752], [3.953, 1.818, 8.59], [0.361, 2.529, 13.018], [2.821, 0.724, 6.082], [4.033, 2.592, 15.12], [9.991, 2.781, 5.921], [6.156, 1.653, 11.164], [9.069, 2.975, 8.391], [5.02, 7.527, 13.44], [6.768, 6.92, 7.642], [9.789, 1.638, 8.948], [0.836, 6.633, 6.901], [4.328, 2.83, 13.604], [7.237, 9.408, 7.396], [4.397, 10.133, 10.848], [10.192, 1.852, 10.5], [3.304, 3.915, 12.878], [3.229, 7.18, 5.828], [1.272, 0.677, 5.567], [6.152, 7.416, 14.561], [5.319, 8.454, 16.893], [6.156, 8.566, 9.664], [3.685, 3.377, 19.973], [8.949, 5.344, 21.932], [1.187, 3.397, 19.692], [10.047, 5.346, 25.472], [1.99, 5.352, 25.511], [7.558, 3.604, 23.703], [2.362, 1.768, 20.287], [0.842, 0.096, 25.092], [6.111, 1.805, 21.215], [10.084, 3.596, 23.515], [1.991, 8.845, 25.512], [1.446, 7.089, 19.895], [4.791, 5.358, 25.453], [10.133, 0.152, 21.304], [3.422, 8.85, 23.977], [10.153, 3.512, 21.282], [2.399, 5.044, 20.046], [6.289, 4.102, 19.686], [4.793, 1.857, 25.455], [0.883, 8.886, 21.631], [10.084, 7.098, 23.515], [4.832, 7.102, 23.495], [3.744, 0.132, 19.84], [6.17, 9.062, 21.277], [8.675, 5.354, 23.999], [3.65, 8.78, 21.847], [8.674, 1.854, 23.999], [0.842, 7.098, 25.094], [7.56, 7.106, 23.704], [6.083, 0.106, 25.087], [4.791, 8.855, 25.451], [2.385, 8.907, 20.279], [0.843, 3.597, 25.094], [2.304, 0.098, 23.694], [4.832, 3.601, 23.499], [6.229, 5.441, 21.813], [8.976, 1.822, 21.837], [3.707, 5.511, 21.577], [6.084, 3.605, 25.086], [0.931, 5.195, 21.522], [8.885, 8.828, 21.901], [7.231, 5.355, 25.516], [3.588, 1.752, 21.916], [2.306, 3.601, 23.697], [10.047, 8.854, 25.471], [7.856, 8.662, 20.24], [1.011, 8.487, 14.558], [1.993, 1.847, 25.511], [6.555, 7.05, 19.791], [6.084, 7.105, 25.084], [3.948, 7.603, 19.501], [1.214, 0.061, 19.696], [5.085, 7.13, 21.287], [7.658, 5.373, 20.327], [0.92, 1.771, 21.625], [3.423, 1.85, 23.98], [7.234, 1.857, 25.521], [7.556, 0.107, 23.705], [4.071, 6.824, 17.609], [7.231, 8.857, 25.517], [3.422, 5.353, 23.979], [5.02, 0.242, 21.432], [2.303, 7.101, 23.692], [8.674, 8.856, 23.998], [8.891, 10.22, 19.666], [2.924, 5.312, 18.13], [5.704, 6.001, 16.779], [4.831, 0.104, 23.498], [10.051, 1.847, 25.468], [10.082, 0.094, 23.512], [10.484, 6.997, 21.444], [5.219, 3.606, 21.28], [1.516, 3.685, 15.417], [10.319, 5.969, 17.691], [3.654, 8.282, 13.948], [6.117, 3.129, 17.148], [9.289, 6.145, 14.232], [8.379, 9.376, 11.598], [9.678, 9.856, 16.782], [4.039, 1.428, 12.741], [1.484, 10.4, 12.31], [3.538, 10.499, 16.348], [9.109, 7.065, 19.94], [9.071, 4.071, 19.702]]}, "structure_after_r2SCAN": {"cell_angstrom": [10.5, 10.5, 31.0], "elements": "Si O O O O O Si O O O O O Si Si O Si O O O Si O O O Si O Si Si Si O O Si Si O Si Si Si O O O Si Si O Si O O Si O O O O O Si O Si O O O O Si O Si O Si O O O O O O O O O O O O O O O Hf Hf O O O O O Hf Hf Hf Hf O O O O O O O Hf O Hf Hf O Hf O Hf Hf O O O O O Hf O O O O O O Hf O O O Hf O O Hf Hf O Hf O O Hf O Hf Hf O Hf O O O O O O Hf Hf Cs Cs O Cs Cs Cs Cs O Cs Cs O O", "tags": "110111110011111110000100100001110110001000001000001010101010001011100111111222121221212111212211212222212221112112122112121111122212212211122211111111111111", "positions_angstrom": [[9.832, 2.841, 11.828], [2.032, 6.064, 13.578], [5.498, 1.942, 8.048], [5.558, 8.356, 12.206], [8.315, 2.359, 12.354], [3.71, 7.762, 10.25], [2.57, 6.723, 9.736], [2.726, 7.001, 16.008], [8.62, 5.064, 6.948], [3.021, 6.167, 8.254], [5.901, 3.12, 13.311], [7.007, 4.352, 11.22], [4.969, 8.616, 10.73], [6.854, 2.957, 11.999], [9.601, 4.376, 11.306], [6.134, 6.961, 16.298], [8.274, 6.679, 11.844], [2.45, 4.68, 6.045], [6.457, 4.384, 8.277], [3.416, 8.642, 6.509], [3.221, 0.674, 7.688], [8.35, 5.79, 9.414], [1.993, 8.897, 7.305], [6.089, 3.212, 7.226], [7.71, 7.01, 16.467], [8.752, 9.887, 7.57], [2.376, 6.126, 6.739], [6.188, 8.374, 8.06], [5.011, 3.895, 6.222], [3.711, 1.884, 10.153], [3.064, 5.385, 12.502], [4.681, 1.155, 11.215], [9.232, 0.253, 6.27], [8.309, 5.369, 10.99], [2.207, 7.448, 14.55], [0.744, 7.982, 7.832], [3.233, 3.182, 8.04], [9.786, 8.64, 7.742], [1.173, 7.544, 9.384], [7.53, 5.58, 8.064], [8.826, 3.444, 6.849], [0.48, 1.343, 7.888], [0.002, 1.269, 6.328], [3.533, 9.895, 5.479], [2.501, 5.643, 10.957], [3.462, 3.5, 6.441], [7.404, 2.807, 6.378], [4.726, 8.61, 7.442], [8.807, 0.345, 8.889], [3.287, 2.171, 5.534], [4.508, 6.092, 12.731], [3.953, 1.818, 8.59], [0.377, 2.582, 12.952], [2.821, 0.724, 6.082], [3.96, 2.39, 15.078], [9.991, 2.781, 5.921], [6.17, 1.756, 11.096], [9.069, 2.975, 8.391], [4.893, 7.499, 13.436], [6.768, 6.92, 7.642], [9.789, 1.638, 8.948], [0.836, 6.633, 6.901], [4.314, 2.736, 13.601], [7.237, 9.408, 7.396], [4.526, 10.146, 10.721], [10.178, 1.861, 10.488], [3.33, 3.83, 12.834], [3.229, 7.18, 5.828], [1.272, 0.677, 5.567], [5.873, 7.455, 14.683], [5.321, 7.949, 17.363], [6.186, 8.49, 9.668], [2.34, 2.658, 19.543], [7.624, 4.59, 21.47], [-0.104, 2.717, 19.161], [8.685, 4.608, 25.006], [0.628, 4.614, 25.046], [6.196, 2.866, 23.238], [1.019, 1.063, 19.85], [-0.52, -0.642, 24.626], [4.772, 1.026, 20.716], [8.722, 2.858, 23.049], [0.629, 8.107, 25.046], [0.127, 6.379, 19.394], [3.43, 4.62, 24.987], [8.74, -0.59, 20.845], [2.06, 8.113, 23.511], [8.836, 2.784, 20.839], [1.148, 4.379, 19.578], [4.936, 3.326, 19.217], [3.431, 1.119, 24.989], [-0.472, 8.14, 21.181], [8.722, 6.36, 23.05], [3.471, 6.365, 23.029], [2.4, -0.563, 19.38], [4.854, 8.309, 20.689], [7.313, 4.616, 23.534], [2.312, 8.095, 21.43], [7.313, 1.116, 23.533], [-0.52, 6.36, 24.628], [6.198, 6.368, 23.238], [4.721, -0.632, 24.621], [3.43, 8.117, 24.985], [1.037, 8.193, 19.836], [-0.518, 2.859, 24.628], [0.942, -0.64, 23.228], [3.47, 2.863, 23.033], [4.886, 4.683, 21.384], [7.631, 1.085, 21.369], [2.348, 4.83, 21.126], [4.723, 2.867, 24.62], [-0.409, 4.497, 21.0], [7.48, 8.09, 21.33], [5.87, 4.618, 25.05], [2.264, 1.02, 21.452], [0.945, 2.863, 23.231], [8.685, 8.116, 25.005], [6.485, 7.94, 19.541], [0.938, 8.378, 14.515], [0.632, 1.109, 25.045], [5.059, 6.15, 19.251], [4.723, 6.367, 24.618], [2.719, 7.115, 19.181], [-0.142, -0.652, 19.271], [3.741, 6.433, 20.915], [6.294, 4.599, 19.913], [-0.431, 1.071, 21.157], [2.062, 1.112, 23.514], [5.873, 1.119, 25.056], [6.194, -0.631, 23.239], [3.698, 6.172, 17.631], [5.87, 8.119, 25.051], [2.061, 4.615, 23.513], [3.679, -0.527, 20.979], [0.942, 6.363, 23.226], [7.312, 8.118, 23.532], [7.562, 9.519, 19.159], [2.242, 4.841, 17.888], [5.346, 5.532, 16.508], [3.469, -0.634, 23.032], [8.69, 1.11, 25.002], [8.721, -0.644, 23.046], [9.098, 6.29, 20.96], [3.883, 2.821, 20.83], [1.456, 3.408, 15.521], [9.027, 4.851, 17.389], [3.489, 8.242, 13.812], [6.125, 2.348, 16.953], [9.456, 6.135, 14.133], [8.369, 9.437, 11.761], [9.088, 9.47, 16.623], [4.1, 1.354, 12.686], [1.535, 10.442, 12.443], [3.508, 10.075, 16.634], [7.676, 6.273, 19.462], [7.69, 3.258, 19.262]]}, "run_times": ["melt and quench of 2 cells with the learned potential PET-MAD, 64 runs (156 atoms): 2,062 to 5,764 s each on 4 vCPUs (AMD EPYC, Intel Xeon).", "r²SCAN relaxation, 125 runs (156 atoms): 145 to 1,074 s each on 16 vCPUs (AMD EPYC, Intel Xeon).", "HSE06 single point, 4 runs (156 atoms): 440 to 993 s each on 16 vCPUs (AMD EPYC, Intel Xeon)."]}